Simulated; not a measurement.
{"series": "A molecule parts over two of the surface's atoms (the proton's relay: none; the surface: hydroxylated hexagonal La₂O₃(0001), with 10.0 OH per nm²; the atoms to which its halves are drawn: La and OH)", "what_changes": "the etchant", "about": "These values are gathered from the members' own records, and the series may have further members that aren't given here. A pair of members is compared in the methods that have both. The methods disagree on it if two put it in opposite orders, each by more than any stated margin, and it's otherwise too close to tell if one is within that margin. Signs are counted likewise. A percentage is null where the mean size is within the margin. Agreement between methods doesn't show that they're right.", "quantities": [{"quantity": "the largest rise on the whole way from the reactants to the products, any desorption included, in eV", "methods_and_checks": ["Plane-wave PAW DFT on slabs in VASP 6.6.1, with no zero-point terms. A learned potential proposed the structures, r²SCAN+rVV10 converged them, and any other method is a single point on those. This sort of step hasn't been checked against measurements. Where 17 saddles from the same search were set against experiments, mostly for small molecules on silicon and metals, r²SCAN+rVV10's energy from the gas was off by 0.38 eV on average (70% of their mean size), and too low in 16. These checks, and any counts of repeated searches, are from calculations in our DFT code, another code. The quickest 26 of 28 steps that were searched afresh in both codes had the same sort of outcome, though in one a search found only a part of the path. Their r²SCAN+rVV10 barriers and other energies differed by a mean 0.018 eV (under 2%), and by at most 0.05 eV but for two reaction energies (0.13 and 0.28 eV), whose searches probably found different products. The other 2 weren't compared. RPBE has no dispersion term, so can put a state that dispersion binds, as it does a large adsorbed molecule, far too high. The methods' agreement is therefore also counted without it."], "members": [{"member": "HCl", "note": "No saddle was found. Its own record lists a doubt. Once what leaves is taken away, Cl109 moves by 3.0 Å and bonds to La74 and La80. No path with both motions was calculated, and one may rise higher.", "r²SCAN+rVV10": 0.38, "HSE06-D3(BJ)": 0.28, "rev-vdW-DF2": 0.31, "RPBE": 0.0}, {"member": "HF", "note": "Only a later part of the step has a saddle."}, {"member": "HI", "note": "No saddle was found. Its own record lists a doubt. Its path starts with one bond already parted, for which no saddle was located. In r²SCAN+rVV10 its surface after the step lies 0.28 eV above the lowest product found, so a better way to the gas may need up to that much less.", "r²SCAN+rVV10": 0.76, "HSE06-D3(BJ)": 0.69, "rev-vdW-DF2": 0.69, "RPBE": 0.36}], "agreement": {"margin": 0.03, "all methods but RPBE": {"on_each_member's_sign": {"agree": 2, "disagree": 0}, "on_each_pair's_order": {"agree": 1, "disagree": 0}}, "all methods": {"on_each_member's_sign": {"agree": 1, "disagree": 0, "too_close_to_tell": 1}, "on_each_pair's_order": {"agree": 1, "disagree": 0}}, "HSE06-D3(BJ) against r²SCAN+rVV10": {"on_each_member's_sign": {"agree": 2, "disagree": 0}, "on_each_pair's_order": {"agree": 1, "disagree": 0}, "mean_difference": -0.085, "mean_absolute_difference_as_percent_of_the_mean_size": 14.9, "mean_absolute_difference_in_changes_between_members_as_percent_of_their_mean_size": 7.9}, "rev-vdW-DF2 against r²SCAN+rVV10": {"on_each_member's_sign": {"agree": 2, "disagree": 0}, "on_each_pair's_order": {"agree": 1, "disagree": 0}, "mean_difference": -0.07, "mean_absolute_difference_as_percent_of_the_mean_size": 12.3, "mean_absolute_difference_in_changes_between_members_as_percent_of_their_mean_size": 0.0}, "RPBE against r²SCAN+rVV10": {"on_each_member's_sign": {"agree": 1, "disagree": 0, "too_close_to_tell": 1}, "on_each_pair's_order": {"agree": 1, "disagree": 0}, "mean_difference": -0.39, "mean_absolute_difference_as_percent_of_the_mean_size": 68.4, "mean_absolute_difference_in_changes_between_members_as_percent_of_their_mean_size": 5.3}}}, {"quantity": "the reaction energy, in eV", "methods_and_checks": ["Plane-wave PAW DFT on slabs in VASP 6.6.1, with no zero-point terms. A learned potential proposed the structures, r²SCAN+rVV10 converged them, and any other method is a single point on those. This sort of step hasn't been checked against measurements. Where 17 saddles from the same search were set against experiments, mostly for small molecules on silicon and metals, r²SCAN+rVV10's energy from the gas was off by 0.38 eV on average (70% of their mean size), and too low in 16. These checks, and any counts of repeated searches, are from calculations in our DFT code, another code. The quickest 26 of 28 steps that were searched afresh in both codes had the same sort of outcome, though in one a search found only a part of the path. Their r²SCAN+rVV10 barriers and other energies differed by a mean 0.018 eV (under 2%), and by at most 0.05 eV but for two reaction energies (0.13 and 0.28 eV), whose searches probably found different products. The other 2 weren't compared. RPBE has no dispersion term, so can put a state that dispersion binds, as it does a large adsorbed molecule, far too high. The methods' agreement is therefore also counted without it."], "members": [{"member": "HCl", "note": "Its own record lists a doubt.", "r²SCAN+rVV10": -1.3, "HSE06-D3(BJ)": -1.45, "rev-vdW-DF2": -1.19, "RPBE": -0.98}, {"member": "HF", "note": "Its own record lists a doubt. It's to the lowest product found. The path's own is -0.74 eV in r²SCAN+rVV10.", "r²SCAN+rVV10": -0.9, "HSE06-D3(BJ)": -0.87, "rev-vdW-DF2": -0.87, "RPBE": -0.99}, {"member": "HI", "note": "Its own record lists a doubt. It's to the lowest product found, which is at another bond or site than the path. The path's own is -1.30 eV in r²SCAN+rVV10. r²SCAN+rVV10 chose that product, and in RPBE the record's other one is lower.", "r²SCAN+rVV10": -1.58, "HSE06-D3(BJ)": -1.92, "rev-vdW-DF2": -1.42, "RPBE": -1.03}], "agreement": {"margin": 0.03, "all methods but RPBE": {"on_each_member's_sign": {"agree": 3, "disagree": 0}, "on_each_pair's_order": {"agree": 3, "disagree": 0}}, "all methods": {"on_each_member's_sign": {"agree": 3, "disagree": 0}, "on_each_pair's_order": {"agree": 2, "disagree": 0, "too_close_to_tell": 1}}, "HSE06-D3(BJ) against r²SCAN+rVV10": {"on_each_member's_sign": {"agree": 3, "disagree": 0}, "on_each_pair's_order": {"agree": 3, "disagree": 0}, "mean_difference": -0.153, "mean_absolute_difference_as_percent_of_the_mean_size": 13.8, "mean_absolute_difference_in_changes_between_members_as_percent_of_their_mean_size": 54.4}, "rev-vdW-DF2 against r²SCAN+rVV10": {"on_each_member's_sign": {"agree": 3, "disagree": 0}, "on_each_pair's_order": {"agree": 3, "disagree": 0}, "mean_difference": 0.1, "mean_absolute_difference_as_percent_of_the_mean_size": 7.9, "mean_absolute_difference_in_changes_between_members_as_percent_of_their_mean_size": 19.1}, "RPBE against r²SCAN+rVV10": {"on_each_member's_sign": {"agree": 3, "disagree": 0}, "on_each_pair's_order": {"agree": 2, "disagree": 0, "too_close_to_tell": 1}, "mean_difference": 0.26, "mean_absolute_difference_as_percent_of_the_mean_size": 25.4, "mean_absolute_difference_in_changes_between_members_as_percent_of_their_mean_size": 94.1}}}]}